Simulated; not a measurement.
{"formula": "K2Pu2SnS6", "space_group": "C2/m", "property": "effective masses", "method": {"name": "r²SCAN+rVV10 without spin–orbit coupling or phonons, as the bare bands' conductivity masses, averaged over each edge's carriers at 300 K", "program": "The DFT code and BoltzTraP2 26.3.1"}, "notes": ["A carrier's mass is the harmonic mean over directions.", "The distance to the next band is the least at one k-point, among the states within 0.1 eV of the edge.", "A density-of-states mass is that of one band with both spins which would hold as many carriers.", "The moments are held in their order, which a real crystal may have lost at 300 K. Another order, even of nearly the same energy, can halve or double a heavy mass.", "Values are capped at 50 mₑ. A heavier mass is only rough, and the interpolation's noise can make it far too light.", "In reality an actinide's 5f bands are much changed by spin–orbit coupling and by correlation, which are left out, so the figures for any edge that is made of them are only a rough guide.", "Coordinates of k are in the reciprocal axes of the conventional cell.", "The remaining notes are on the crystal's structure and ground state.", "A partly filled 5f shell has several states in r²SCAN, and a calculation can end in one that is up to 0.1 eV per atom above the lowest, with another gap and another ranking of the magnetic orders.", "r²SCAN puts the filled 5f levels of plutonium too high and the empty ones too low, so the real gap may be much wider than r²SCAN's.", "With spin–orbit coupling a gap in r²SCAN+rVV10 is usually too narrow, so it needn't be nearer the real one than the gap without.", "r²SCAN+rVV10 can choose the wrong magnetic order, or give one to a crystal that really has none."], "caution": "Some of these results are doubtful; see the notes after them.", "structure": {"cell": {"a": 7.013, "b": 11.909, "c": 7.728, "beta": 107.59}, "sites": [["K", "4g", 0, 0.1705, 0], ["Pu", "4h", 0, 0.3333, 0.5], ["Sn", "2c", 0, 0, 0.5], ["S", "4i", 0.2396, 0, 0.3051], ["S", "8j", 0.2246, 0.1581, 0.6982]], "relaxed_in": "r²SCAN+rVV10", "starting_structure": "a calculated one from the Alexandria database"}, "values": {"electron_mass_mₑ": 0.44, "electron_masses_by_direction_mₑ": {"along b": 0.26, "along a": 0.35, "normal to the ab plane": 7.6}, "electron_density_of_states_mass_mₑ": 0.73, "effective_density_of_conduction_states_at_300_K_per_cm3": 1.6e+19, "conduction_bottom_at": "near k = (0.33, 1, −0.23)", "distance_to_the_next_conduction_band_of_its_spin_eV": 0.59, "distance_to_the_conduction_bottom_of_the_other_spin_eV": 0.27, "hole_mass_mₑ": 3.6, "hole_masses_by_direction_mₑ": {"along a": 1.3, "along b": 17, "normal to the ab plane": "over 50"}, "hole_density_of_states_mass_mₑ": 3.8, "effective_density_of_valence_states_at_300_K_per_cm3": 1.9e+20, "valence_top_at": "Γ", "distance_to_the_next_valence_band_of_its_spin_eV": 0.01, "distance_to_the_valence_top_of_the_other_spin_eV": 1.72}, "ground_state": {"method": "r²SCAN+rVV10", "program": "dft", "energy_above_hull_meV_per_atom": 58, "magnetic_order": "ferromagnetic", "kind_of_order_is_decided_in_this_method": false}, "notes_on_the_results": {"notes": ["Spin–orbit coupling, which is left out, takes much of r²SCAN+rVV10's gap, so the real masses may be far from these, and even several times lighter.", "Holes, whose edge lies at Γ: 1.30 mₑ along a, 17.2 along b and 72 normal to the ab plane, with a harmonic mean of 3.57. Their density-of-states mass, that of one band with both spins which would hold as many carriers as all their valleys do, is 3.79 mₑ. At the edge's own wavevector, the next band of its spin lies 0.05 eV lower. Among the states within 0.1 eV of the edge, that vertical distance falls to about 0.01 eV. The other spin's edge lies about 1.72 eV lower.", "The gap of these bands, 0.12 eV, is well under HSE06's, 1.06, so a light band's mass is probably too light.", "A check of the slopes at some points suggests that the interpolation makes the holes about 9% too heavy.", "The remaining notes are on the crystal's structure and ground state.", "The ground state's moments on plutonium are the spins alone, without the orbital moments that spin–orbit coupling brings. The real moments on plutonium, and their order, may be quite different, or they may vanish.", "The magnetic order is undecided, since the lowest states are too close to rank with confidence."], "on_the_method": {"known_error": "We have no test on magnets or on bands as narrow as its holes', whose masses depend strongly on the functional, and whose real carriers often hop as small polarons."}}, "run_times": {"this_property": ["r²SCAN+rVV10 single point with band energies, 6 runs (11 atoms, 160 k-points, spin-polarised): from 64 s (bands at 55 k-points) to 2.0 min (bands at 275 k-points) on 16 vCPUs (Intel Xeon), summing to 10 min.", "BoltzTraP2, band interpolation and Boltzmann transport (11 atoms, 8 bands, 700 irreducible k-points): 44 s on 4 vCPUs (AMD EPYC).", "Together these used 2.8 vCPU-hours."]}}